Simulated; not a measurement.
{"formula": "La3BiO7", "space_group": "Cmcm", "property": "lattice thermal conductivity", "of": {"temperature_K": 300}, "method": {"name": "the phonons' Boltzmann equation with three-phonon, four-phonon and isotope scattering, and wave-like tunnelling between branches, on forces from r²SCAN", "program": "The DFT code, phono3py 4.13 and FourPhonon 1.3, with our own scripts for the force constants", "known_error": "In our test of r²SCAN near 300 K on 7 crystals with such strongly damped phonons, it was typically a factor of 1.4 from the measured value, and mostly too low."}, "notes": ["The crystal is taken as perfectly ordered, and any mixing of its elements on one kind of site, as in a solid solution, would usually lower the conductivity, and greatly if their masses differ widely.", "The conductivity is a mean over directions, for the perfect lattice as it is at 0 K, whether or not that survives to this temperature.", "The force constants were fitted to the forces in 64 randomly displaced supercells, with Born charges found by perturbation theory with r²SCAN.", "The strongest bonds set the cubic forces' share, which says little of a loosely held atom.", "The carriers' medians are weighted by the heat that each mode carries, and that of the free path needn't be the product of the other two. These medians follow whichever modes still carry the heat, so more scattering can raise them.", "Branches are counted from the lowest at each wavevector.", "The phonons' mesh has 250 wavevectors, and a listed mode's share of the heat is that of all its equivalent wavevectors together. The modes nearest Γ also stand for the longer waves that the mesh misses, so their shares, and those of the lowest frequencies, depend on the mesh.", "Tunnelling between branches is in the conductivity, and is left out of the shares of the heat and of the medians. Tunnelling isn't calculated again for any figure in grains, with one isotope or without four-phonon scattering.", "The grains' walls are taken to scatter every phonon.", "Wavevectors q are in the reciprocal axes of the conventional cell.", "The vibrations are calculated without spin–orbit coupling, which can shift them with such heavy atoms.", "The remaining notes are on the crystal's structure and ground state.", "The gap in r²SCAN is typically 20 to 30% too narrow, by our tests."], "caution": "Some of these results are doubtful; see the notes after them.", "structure": {"cell": {"a": 7.856, "b": 11.203, "c": 7.996}, "sites": [["La", "4a", 0, 0, 0], ["La", "8g", 0.2358, 0.2642, 0.25], ["Bi", "4b", 0, 0.5, 0], ["O", "4c", 0, 0.1349, 0.25], ["O", "4c", 0, 0.4314, 0.25], ["O", "4c", 0, 0.8718, 0.25], ["O", "16h", 0.198, 0.3763, 0.5275]], "relaxed_in": "r²SCAN", "starting_structure": "a calculated one from the Alexandria database"}, "values": {"conductivity_W_per_m_K": 3.4, "conductivity_by_axis_W_per_m_K": {"a": 2.5, "b": 3.3, "c": 4.2}, "isotopically_pure_conductivity_W_per_m_K": 3.4, "conductivity_in_100_nm_grains_W_per_m_K": 2.3, "lattice_thermal_diffusivity_mm2_per_s": 1.5, "isochoric_heat_capacity_MJ_per_m3_K": 2.18, "heat_carriers": {"median_free_path_nm": 43, "median_speed_km_per_s": 2.8, "median_lifetime_ps": 10, "percent_of_heat_capacity_that_carries_half_the_heat": 0.43}, "frequency_below_which_heat_is_carried_cm-1": {"50%": 48, "90%": 157}, "percent_of_heat_by_frequency_cm-1": {"0 to 50": 54, "50 to 100": 26, "100 to 150": 9, "150 to 200": 2, "200 to 250": 1, "250 to 300": 2, "300 to 350": 1, "over 350": 4}, "percent_of_heat_by_branch": {"1": 25, "2": 29, "3": 19, "4": 1, "5": 1, "6": 2, "7 to 66": 23}, "modes_that_carry_the_most_heat": [{"branch": 3, "at": "q = (0, 1/5, 0)", "equivalent_wavevectors": 2, "frequency_cm-1": 33, "speed_km_per_s": 5.5, "lifetime_ps": 38, "percent_of_heat": 4.7}, {"branch": 3, "at": "q = (0, 0, 1/5)", "equivalent_wavevectors": 2, "frequency_cm-1": 48, "speed_km_per_s": 5.6, "lifetime_ps": 21, "percent_of_heat": 4.5}, {"branch": 2, "at": "q = (0, 1/5, 1/5)", "equivalent_wavevectors": 4, "frequency_cm-1": 29, "speed_km_per_s": 2.8, "lifetime_ps": 51, "percent_of_heat": 4.2}, {"branch": 1, "at": "q = (1/5, 0, 0)", "equivalent_wavevectors": 2, "frequency_cm-1": 25, "speed_km_per_s": 2.8, "lifetime_ps": 72, "percent_of_heat": 3.9}, {"branch": 1, "at": "q = (0, 0, 1/5)", "equivalent_wavevectors": 2, "frequency_cm-1": 24, "speed_km_per_s": 2.8, "lifetime_ps": 72, "percent_of_heat": 3.8}, {"branch": 2, "at": "q = (1/5, 1/5, 0)", "equivalent_wavevectors": 4, "frequency_cm-1": 31, "speed_km_per_s": 2.8, "lifetime_ps": 44, "percent_of_heat": 3.7}, {"branch": 1, "at": "q = (0, 1/5, 1/5)", "equivalent_wavevectors": 4, "frequency_cm-1": 29, "speed_km_per_s": 2.7, "lifetime_ps": 43, "percent_of_heat": 3.3}, {"branch": 1, "at": "q = (1/5, 1/5, 1/5)", "equivalent_wavevectors": 8, "frequency_cm-1": 38, "speed_km_per_s": 2.7, "lifetime_ps": 24, "percent_of_heat": 3.3}], "heat_capacity_weighted_anharmonic_linewidth_percent_of_frequency": 4.4, "cubic_forces_at_classical_thermal_displacements_percent_of_harmonic": 15, "four_phonon_percent_of_heat_carrying_phonons_scattering": 15, "tunnelling_percent_of_conductivity": 14}, "ground_state": {"method": "r²SCAN", "program": "dft", "energy_above_hull_meV_per_atom": 0, "magnetic_order": "none"}, "notes_on_the_results": {"notes": ["The conductivity would be 19% higher without four-phonon scattering, and unchanged in the relaxation-time approximation.", "Our own correction for the longest sound waves, which phono3py's mesh samples poorly, gives 17% of the conductivity.", "At 300 K its phonons are strongly damped. Heat then also shifts their frequencies, which is left out, and can change the value by a third or more.", "A separate calculation of its harmonic spectrum, by frozen waves, found no imaginary mode at its own wavevectors."]}, "run_times": {"this_property": ["Drawing of randomly displaced supercells: 2 s on 4 vCPUs (Intel Xeon).", "r²SCAN single point, 68 runs: from 10 s (66 atoms, 6 k-points) to 58 s (110 atoms, 12 k-points) on 16 vCPUs, summing to 29 min.", "r²SCAN DFPT permittivity and Born charges with their ground state (22 atoms, 48 k-points, 48-point k-mesh for the density and further k-points of its own for the field's response): 66 s on 4 vCPUs (Intel Xeon 6975P-C).", "phono3py and FourPhonon, phonon Boltzmann transport with three-phonon scattering and randomly sampled four-phonon processes, after a fit of force constants to given forces (22 atoms, 250 three-phonon q-points): 4.0 min on 16 vCPUs (Intel Xeon).", "Together these used 8.9 vCPU-hours."]}}